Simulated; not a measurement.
{"formula": "Ba3Ga3Si", "space_group": "Imm2", "property": "relaxed structure and formation energy", "method": {"name": "r²SCAN", "program": "dft", "known_error": "On alloys and other crystals with few anions or none in our tests, it missed measured formation enthalpies by 0.05 eV per atom and volumes by 1.5% on average. Its competing phases and elements may have used any of our builds. Put on one zero, their energies agreed within 0.13 meV per atom in nine of ten, but about one magnetic run in fifty ended in another state."}, "notes": ["A learned potential took the relaxation's first steps, and DFT finished it. No distortion of lower symmetry was looked for, except any that an order of spins or orbitals brings, so the crystal may be unstable against one.", "The hull is built from a list of measured and predicted phases of these elements, in the same method. Most of those were relaxed by a learned potential and then loosely by DFT, which in a few left the potential's cell as it was.", "The states at the Fermi level are averaged over about 0.1 eV.", "A label such as Ba1 counts that element's sites, in the structure's order.", "The formation energy is relative to bcc Ba, α-Ga and diamond Si.", "Our list of phases has no other structure of this formula, so none was compared."], "caution": "Some of these results are doubtful; see the notes after them.", "structure": {"cell": {"a": 4.354, "b": 5.026, "c": 20.439}, "sites": [["Ba", "2a", 0, 0, 0], ["Ba", "2a", 0, 0, 0.3603], ["Ba", "2b", 0, 0.5, 0.6768], ["Ga", "2a", 0, 0, 0.5511], ["Ga", "2a", 0, 0, 0.8061], ["Ga", "2b", 0, 0.5, 0.2403], ["Si", "2b", 0, 0.5, 0.1185]], "relaxed_in": "r²SCAN", "before_relaxation": {"source": "a calculated one from the Alexandria database", "space_group": "Imm2", "cell": {"a": 4.335, "b": 5.087, "c": 20.532}, "sites": [["Ba", "2a", 0, 0, 0], ["Ba", "2a", 0, 0, 0.3622], ["Ba", "2b", 0, 0.5, 0.677], ["Ga", "2a", 0, 0, 0.5504], ["Ga", "2a", 0, 0, 0.8108], ["Ga", "2b", 0, 0.5, 0.2398], ["Si", "2b", 0, 0.5, 0.1185]]}}, "values": {"formation_energy_eV_per_atom": -0.517, "energy_above_hull_meV_per_atom": 28, "cohesive_energy_eV_per_atom": 3.27, "band_gap_eV": 0.0, "states_at_fermi_level_per_eV_per_atom": 0.47, "unenhanced_sommerfeld_coefficient_mJ_per_K2_per_mol_of_atoms": 1.11, "density_g_per_cm3": 4.82, "volume_Å3_per_atom": 31.95, "magnetic_order": "ferromagnetic", "kind_of_order_is_decided_in_this_method": false, "net_moment_μB_per_formula_unit": 0.36, "dimensions_of_bonding": 3, "is_polar": true, "nearest_neighbours_Å": {"Ga–Si": 2.49, "Ga–Ga": 2.56, "Ba–Ga": 3.49, "Ba–Si": 3.49}, "neighbours": {"Ba1": "5 Ga (4 at 3.49 and 1 at 3.96 Å), 2 Si at 3.49 Å and 8 Ba (2 at 4.22, 2 at 4.35 and 4 at 4.38 Å)", "Ba2": "7 Ga (4 at 3.50, 2 at 3.51 and 1 at 3.90 Å) and 8 Ba (2 at 4.34, 2 at 4.35 and 4 at 4.38 Å)", "Ba3": "4 Si at 3.53 Å, 8 Ga (4 at 3.57, 2 at 3.59 and 2 at 3.65 Å) and 6 Ba (2 at 4.22, 2 at 4.34 and 2 at 4.35 Å)", "Ga1": "2 Si at 2.58 Å (115° apart) and 7 Ba (4 at 3.49, 2 at 3.59 and 1 at 3.90 Å)", "Ga2": "2 Ga at 2.56 Å (117° apart) and 7 Ba (4 at 3.50, 2 at 3.65 and 1 at 3.96 Å)", "Ga3": "1 Si at 2.49 Å, 2 Ga at 2.56 Å and 6 Ba (2 at 3.51 and 4 at 3.57 Å)", "Si": "3 Ga (1 at 2.49 and 2 at 2.58 Å) and 6 Ba (2 at 3.49 and 4 at 3.53 Å)"}, "lowest_mixture_of_other_formulas": [{"formula": "BaGa2", "space_group": "P6/mmm", "share_of_atoms": 0.536, "formation_energy_eV_per_atom": -0.577, "structure_is_from": "the Materials Project"}, {"formula": "Ba3Ga2Si2", "space_group": "Immm", "share_of_atoms": 0.25, "formation_energy_eV_per_atom": -0.558, "structure_is_by_analogy": true}, {"formula": "Ba2Si", "space_group": "Pnma", "share_of_atoms": 0.214, "formation_energy_eV_per_atom": -0.448, "structure_is_from": "the Materials Project"}], "energy_above_that_mixture_meV_per_atom": 28}, "notes_on_the_results": {"notes": ["The relaxed crystal is itself among the listed phases, one from Alexandria.", "The magnetic order is undecided, since no order with opposed spins was tried. DFT often gives a metal weak moments that the real one lacks, so this one's may not be real."]}, "run_times": {"relaxation_and_ground_state": ["The learned potential PET-MAD, first guess at the structure, which DFT may not use (7 atoms): 15 s on 4 vCPUs (AMD EPYC).", "r²SCAN single point, 5 runs (7 atoms): from 11 s (160 k-points, light settings) to 24 s (160 k-points, spin-polarised, light settings) on 4 vCPUs (AMD EPYC), summing to 95 s.", "r²SCAN single point (7 atoms, 432 k-points, spin-polarised): 20 s on 16 vCPUs (AMD EPYC).", "r²SCAN relaxation (7 atoms, 240 k-points, spin-polarised, 5 steps): 17 s on 16 vCPUs (AMD EPYC).", "r²SCAN single point with band energies (7 atoms, 432 k-points, bands at 220 k-points, spin-polarised): 49 s on 16 vCPUs (AMD EPYC).", "Together these used 30 vCPU-minutes."]}}